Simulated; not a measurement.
{"title": "On bare rutile TiO₂(110), HfCl₄ converts the oxide: one Ti atom leaves with Cl ligands, and the rest of the reagent stays", "sort": "conversion", "process": "A model of a step in thermal atomic layer etching. Materials and reagents are varied systematically, so this pair needn't be a known or workable etch.", "surface": "bare rutile TiO₂(110). The reacting atom is one of the top Ti atoms, chosen for its low coordination. It starts with 5 O as neighbours.", "notation": "Each energy is that of its equation's right side less the left, so it's negative where energy is released. What isn't in square brackets is a gas.", "series": [{"series": "On oxides, HfCl₄ converts the oxide: a metal atom leaves with Cl ligands, and the rest of the reagent stays", "what_changes": "the surface", "here": "bare rutile TiO₂(110)"}, {"series": "On the (110) face of a rutile dioxide, HfCl₄ converts the oxide: a metal atom leaves with Cl ligands, and the rest of the reagent stays", "what_changes": "the compound", "here": "TiO₂"}, {"series": "On bare rutile TiO₂(110), a reagent converts the oxide: one Ti atom leaves with Cl ligands, and the rest of the reagent stays", "what_changes": "the reagent", "here": "HfCl₄"}, {"series": "On bare rutile TiO₂(110), MCl₄ converts the oxide: one Ti atom leaves with Cl ligands, and the rest of the reagent stays", "what_changes": "the central atom M", "here": "Hf"}], "method": {"slab": "The slab was cut from the bulk crystal, with 3 trilayers, of which the lowest is held. Its back has split water, which stands in for the crystal below. For this record DFT relaxed all but the 54 held atoms of the slab's 126 (Ti₃₆H₁₂O₇₈), in a periodic cell of 10.97 by 10.97 Å at 72° (1.15 nm²) that is 30 Å high.", "dft": "Plane-wave PAW DFT in our DFT code, with a cutoff of 570 eV (around which the plane waves fade out), the Γ point alone, Gaussian smearing of 0.02 eV and a dipole correction. Each gas is one molecule in a box, at the same cutoff. Structures were converged on r²SCAN+rVV10's own forces, to 0.03 eV/Å unless a doubt says otherwise, by our optimiser, in which a learned potential only chooses the next point. Each energy is then a single point with a search for lower electronic states, magnetic ones included. The values in HSE06-D3(BJ), rev-vdW-DF2, RPBE and ωB97M-V are such single points on r²SCAN+rVV10's structures, and not those methods' own minima or saddles. RPBE has no dispersion term, so can put a state that dispersion binds, as it does a large adsorbed molecule, far too high.", "search": "Each changed surface was searched with the potential PET-MAD-S 1.6, learned from r²SCAN without spin, with D3(BJ) added, in 432 relaxations from random starts, short hot dynamics, ligands placed anew and hops of anions. Only forms in which every ligand is whole and bonded to some metal atom or the new centre, and no other metal atom has moved by over 1.6 Å, were counted. Those counts include a deeper search, from new starts and with more moves of anions, for the surface with 1 Hf in place of its Ti atom. Molecules' shapes and spins were searched with the learned potential OrbMol-v2. DFT relaxed the lowest one or few of each, and its own lowest is given. A lower form may exist."}, "known_errors": ["This sort of step hasn't been checked against measurements on surfaces.", "A search with twice the effort and another seed led DFT to a form of one of the changed surfaces over 0.1 eV lower in 11 of 46 repeated cases (by up to 1.33 eV). Those repeats were made without any deeper search. On halides, slabs with 1.5 to 2.1 times the atoms changed 12 cases' energies by 0.076 eV on average (2.1% of their mean size), and by at most 0.22. VASP, on the same structures and where it found the same total moments, changed 26 cases' energies by 0.035 eV on average (1.3% of their mean size), and by at most 0.18. A finer k-mesh changed 24 cases' energies by 0.007 eV on average (0.2% of their mean size), and by at most 0.08.", "With two or more ligands on the atom, one search alone can miss a far lower form. ", "Molecules and crystals passed our check of the changes between like cases, against measured or tabulated enthalpies, which include the vibrations that these energies lack. r²SCAN+rVV10's mean errors, with their shares of the enthalpies' mean size, were 0.17 eV (5%) for 19 sublimations of halides, 0.10 eV (9%) for 13 gaseous dimers and adducts, 0.31 eV (33%) for 9 gas reactions that each exchange two to four F for Cl (half of it from InF₃ alone) and 0.33 eV (35%) for 4 reactions that form gaseous acetylacetonates. In the first two groups its values mostly lie above the enthalpies. On r²SCAN+rVV10's structures the four shares were 4, 8, 50 and 52% in HSE06-D3(BJ); 11, 10, 39 and 46% in rev-vdW-DF2; 43, 42, 41 and 53% in RPBE; 4, 5, 35 and 24% in ωB97M-V.", "Energies are electronic ones, extrapolated to no smearing, with no zero-point, thermal or entropy terms and no spin–orbit coupling. They hold for this slab and coverage, and the slab's size wasn't varied for this case.", "These are differences between minima. No barrier was calculated, nor any decomposition of the ligands, and each gas is the one written molecule, though some would condense or form larger ones.", "A conversion counts from the free reagent and the bare surface, so it includes the binding of all that stays. The merely adsorbed reagent may lie far lower, so a negative value doesn't show that the oxide is etched."], "doubts": ["Some of these results are doubtful; see the notes after them."], "values": [{"quantity": "energy of the conversion", "definition": "[the starting surface] + HfCl₄ → [the surface with 1 Hf in place of its Ti atom] + TiCl₄", "eV": {"r²SCAN+rVV10": -0.02, "HSE06-D3(BJ)": 0.04, "rev-vdW-DF2": 0.03, "RPBE": 0.28, "ωB97M-V": 0.03}, "agreement": "The 4 methods with dispersion lie on both sides of zero, and span 0.06 eV."}], "states": {"about": "All of these are r²SCAN+rVV10's, unless a key names another method. An atom's number is its place in the cell, and a bonded neighbour is any atom within about 1.3 times the sum of the covalent radii. A slab's gap and edges are those of the whole thin slab at its k-points, surface states and underside included, so they aren't the material's own. Where a molecule has no bound empty level, its LUMO is a state of its box. The dipole is the whole cell's, and is positive where its positive end is on top. Numbers differ from state to state. Positions are those of the reacting atom, its ligands and their bonded neighbours, or of the atoms around a vacancy, with the vacuum along +z.", "each": [{"state": "the starting surface", "formula": "Ti₃₆H₁₂O₇₈", "bonded_neighbours_Å": {"Ti98": "O86 1.79, O110 1.94, O109 1.94, O119 1.94, O118 1.94"}, "bonds_that_tie_it_to_the_surface_Å": {"Ti98": [1.79, 1.94, 1.94, 1.94, 1.94]}, "bader_charges_e": {"Ti98": 2.33}, "gap_eV": {"r²SCAN+rVV10": 2.27, "HSE06-D3(BJ)": 3.43}, "band_edges_from_the_vacuum_eV": {"r²SCAN+rVV10": {"highest_filled": -7.53, "lowest_empty": -5.26}, "HSE06-D3(BJ)": {"highest_filled": -8.27, "lowest_empty": -4.84}}, "dipole_e_Å": -0.52, "positions_Å": "O86 2.40 1.74 12.84; Ti98 2.40 1.73 14.64; O109 0.49 1.84 14.97; O110 2.87 3.58 14.97; O118 1.93 -0.13 14.95; O119 4.31 1.62 14.95"}, {"state": "HfCl₄", "formula": "HfCl₄", "bonded_neighbours_Å": {"Hf1": "Cl5 2.30, Cl4 2.30, Cl2 2.30, Cl3 2.30"}, "bader_charges_e": {"Hf1": 2.39, "Cl5": -0.6}}, {"state": "the surface with 1 Hf in place of its Ti atom", "formula": "HfTi₃₅H₁₂O₇₈", "other_starts_relaxed_by_dft_lie_higher_by_eV": [0.14], "bonded_neighbours_Å": {"Hf126": "O86 1.93, O117 2.04, O118 2.04, O108 2.05, O109 2.05"}, "bonds_that_tie_it_to_the_surface_Å": {"Hf126": [1.93, 2.04, 2.04, 2.05, 2.05]}, "bader_charges_e": {"Hf126": 2.69}, "gap_eV": {"r²SCAN+rVV10": 2.27, "HSE06-D3(BJ)": 3.42}, "band_edges_from_the_vacuum_eV": {"r²SCAN+rVV10": {"highest_filled": -7.43, "lowest_empty": -5.16}, "HSE06-D3(BJ)": {"highest_filled": -8.17, "lowest_empty": -4.75}}, "dipole_e_Å": -0.45, "positions_Å": "O86 2.39 1.74 12.81; O108 0.37 1.80 15.02; O109 2.94 3.69 15.02; O117 1.84 -0.21 15.02; O118 4.42 1.68 15.02; Hf126 2.39 1.74 14.74"}, {"state": "TiCl₄", "formula": "TiCl₄", "bonded_neighbours_Å": {"Ti1": "Cl3 2.17, Cl4 2.17, Cl5 2.17, Cl2 2.17"}, "bader_charges_e": {"Ti1": 2.03, "Cl2": -0.51, "Cl3": -0.51, "Cl4": -0.51, "Cl5": -0.51}, "homo_lumo_gap_eV": {"r²SCAN+rVV10": 4.08, "HSE06-D3(BJ)": 5.12}, "positions_Å": "Ti1 8.07 8.01 7.99; Cl2 9.58 6.68 7.18; Cl3 6.42 6.84 8.79; Cl4 8.94 9.21 9.58; Cl5 7.33 9.32 6.42"}]}, "notes_on_the_results": {"doubts": ["Binding on this face swings with the number of layers. On the bare slab, split water is bound about 0.1 eV (8%) more strongly than the mean for six and seven layers, and NH₃ within 2% of it. The slab's highest filled level lies in its lower half, about 0.3 eV inside the upper half's gap."]}, "run_times": ["r²SCAN+rVV10 relaxation in our DFT code, with the learned potential PET-MAD choosing the steps, 3 runs (126 atoms): 40 to 102 s each on 16 vCPUs (AMD EPYC, Intel Xeon).", "r²SCAN+rVV10 single point in our DFT code, with a search for lower electronic states, 3 runs (126 atoms): 84 to 95 s each on 16 vCPUs (AMD EPYC).", "search for low forms with the learned potential PET-MAD and D3(BJ), 4 runs (126 to 129 atoms): 1,383 to 6,318 s each on 16 vCPUs (AMD EPYC, Intel Xeon).", "search for low forms with the learned potential PET-MAD and D3(BJ) (126 atoms): 2,694 s on 32 vCPUs (AMD EPYC).", "rev-vdW-DF2 single point in our DFT code, with a search for lower electronic states, 2 runs (126 atoms): 41 to 45 s each on 16 vCPUs (AMD EPYC).", "RPBE single point in our DFT code, with a search for lower electronic states, 2 runs (126 atoms): 26 to 96 s each on 16 vCPUs (AMD EPYC, Intel Xeon).", "HSE06-D3(BJ) single point in our DFT code, with a search for lower electronic states (126 atoms): 19 s on one H200.", "ωB97M-V single point in our DFT code, with a search for lower electronic states (126 atoms): 35 s on one H100.", "search for a molecule's low forms with the learned potential OrbMol-v2, 2 runs (5 atoms): 9 to 16 s each on 8 vCPUs (AMD EPYC, Intel Xeon).", "r²SCAN+rVV10 relaxation of a molecule in our DFT code, with the learned potential OrbMol-v2 choosing the steps, 2 runs (5 atoms): 15 to 17 s each on 16 vCPUs (AMD EPYC).", "r²SCAN+rVV10 single point of a molecule in our DFT code, with a search for lower electronic states, 2 runs (5 atoms): 41 to 44 s each on 8 vCPUs (AMD EPYC).", "rev-vdW-DF2 single point of a molecule in our DFT code, with a search for lower electronic states, 2 runs (5 atoms): 23 to 27 s each on 8 vCPUs (AMD EPYC).", "RPBE single point of a molecule in our DFT code, with a search for lower electronic states, 2 runs (5 atoms): 11 to 12 s each on 8 vCPUs (AMD EPYC).", "HSE06-D3(BJ) single point of a molecule in our DFT code, with a search for lower electronic states, 2 runs (5 atoms): 10 to 12 s each on one H100.", "ωB97M-V single point of a molecule in our DFT code, with a search for lower electronic states, 2 runs (5 atoms): 16 s each on one H200.", "HSE06-D3(BJ) single point in our DFT code, with a search for lower electronic states (126 atoms): 613 s on 16 vCPUs (Intel Xeon).", "ωB97M-V single point in our DFT code, with a search for lower electronic states (126 atoms): 1,469 s on 16 vCPUs (Intel Xeon)."]}